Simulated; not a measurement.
{"formula": "ZnAlSb2", "space_group": "I-42d", "property": "Mössbauer parameters", "of": {"nucleus": "121Sb"}, "method": {"name": "r²SCAN+rVV10", "program": "dft", "known_error": "In our tests its isomer shifts missed 16 measured ones by 0.5 mm/s on average, and its quadrupole couplings missed 83 measured ones of various elements, three of them Sb's, by 10% in the median."}, "notes": ["The parameters are for atoms at rest. Velocities are for the γ ray of 37.13 keV. The coupling is eQVzz, for the ground level's tabulated quadrupole moment Q of −543 mb (Stone, IAEA, INDC(NDS)-0833, 2021).", "The isomer shift is against InSb, from the density at the nucleus by a straight line that is fitted to the measured shifts of 16 sites. In our tests that line put InSb itself at +0.47 mm/s, and not at zero. How well it ranks similar crystals hasn't been tested.", "Spin–orbit coupling is left out, which can move the gradients at and beside Sb. In our tests it moved some heavy elements' by next to nothing, and Bi's in Bi₂Se₃ by over half."], "caution": "Some of these results are doubtful; see the notes after them.", "structure": {"cell": {"a": 6.143, "c": 11.993}, "sites": [["Zn", "4a", 0, 0, 0], ["Al", "4b", 0, 0, 0.5], ["Sb", "8d", 0.2436, 0.25, 0.125]], "relaxed_in": "r²SCAN+rVV10", "starting_structure": "a calculated one from the Alexandria database"}, "values": {"sites": {"Sb": {"isomer_shift_mm_per_s": 0.44, "quadrupole_coupling_mm_per_s": -0.97, "Vzz_1e21_V_per_m2": 2.22, "asymmetry": 0.56, "Vzz_axis": "at 41° to its shortest bond (to Zn)"}}}, "ground_state": {"method": "r²SCAN+rVV10", "program": "dft", "energy_above_hull_meV_per_atom": 108, "magnetic_order": "none"}, "notes_on_the_results": {"notes": ["At Sb, a coarser mesh of k-points changes the quadrupole coupling by 0.08 mm/s.", "By Löwdin's projections, Sb's valence shell holds 1.62 s and 3.83 p electrons, of which the p orbital along the axis of Vzz holds 1.33 electrons, and the two across it 1.25 each on average. These counts move charge from anions to cations, so they compare only between sites with like neighbours, and to about 0.03 electron. In our tests an imbalance of under 0.2 electron followed the gradient poorly. In a few test crystals an s electron was worth about −19 mm/s of shift, and a p electron +1."]}, "run_times": {"this_property": ["r²SCAN+rVV10 single point with electric field gradients, 2 runs (8 atoms): 14 s (2,025 k-points) and 16 s (864 k-points) on 16 vCPUs.", "r²SCAN+rVV10 single point (8 atoms, 432 k-points): 47 s on 4 vCPUs (Intel Xeon).", "Together these used 11 vCPU-minutes."]}}